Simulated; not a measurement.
{"formula": "CrN", "space_group": "Cmcm", "property": "magnetic ordering temperature, exchange couplings and magnons", "method": {"name": "r²SCAN linear response, with a classical Monte Carlo", "program": "The DFT code and UppASD 6.0.2"}, "notes": ["These values belong to the calculated collinear order, which may well not be the real one, and another order would have others.", "The spins are turned slightly, with all the electrons free to relax, and the energy is mapped on E = −Σ J e·e over pairs of unit vectors, so a positive J favours parallel spins.", "The model leaves out anisotropy, which can hold a collinear order against a small gain.", "The Curie–Weiss temperature is much rougher than an ordering temperature, and can have the wrong sign where couplings compete.", "A coupling's neighbours are the number of such pairs that an atom of its first site has, on average.", "With the same couplings, quantum spins S would have mean-field and Curie–Weiss temperatures (S + 1)/S times as large as these classical ones.", "The remaining notes are on the crystal's structure and ground state.", "The crystal's structure is within 0.1 Å of space group P6_3/mmc.", "r²SCAN can choose the wrong magnetic order, or give one to a crystal that really has none."], "caution": "Some of these results are doubtful; see the notes after them.", "structure": {"cell": {"a": 2.844, "b": 4.992, "c": 4.983}, "sites": [["Cr", "4a", 0, 0, 0], ["N", "4c", 0, 0.3297, 0.25]], "relaxed_in": "r²SCAN", "starting_structure": "a calculated one from the Open Quantum Materials Database"}, "values": {"neel_temperature_K": null, "mean_field_temperature_K": null, "curie_weiss_temperature_K": -1120, "model_keeps_the_order": false, "magnon_bandwidth_meV": null, "mean_spins_with_what_they_induce_μB": {"Cr": 2.47}, "chief_couplings": [{"pair": "Cr–Cr", "distance_Å": 2.49, "neighbours": 2, "spins": "opposed", "J_meV": -53.6}, {"pair": "Cr–Cr", "distance_Å": 2.84, "neighbours": 2, "spins": "opposed", "J_meV": -42.2}, {"pair": "Cr–Cr", "distance_Å": 2.87, "neighbours": 2, "spins": "opposed", "J_meV": -59.8}, {"pair": "Cr–Cr", "distance_Å": 2.87, "neighbours": 2, "spins": "parallel", "J_meV": -16.4}, {"pair": "Cr–Cr", "distance_Å": 3.78, "neighbours": 4, "spins": "parallel", "J_meV": 3.8}, {"pair": "Cr–Cr", "distance_Å": 3.8, "neighbours": 4, "spins": "parallel", "J_meV": 5.9}, {"pair": "Cr–Cr", "distance_Å": 3.8, "neighbours": 4, "spins": "opposed", "J_meV": -2.4}, {"pair": "Cr–Cr", "distance_Å": 4.99, "neighbours": 2, "spins": "parallel", "J_meV": 5.3}, {"pair": "Cr–Cr", "distance_Å": 4.99, "neighbours": 2, "spins": "parallel", "J_meV": -0.7}]}, "ground_state": {"method": "r²SCAN", "program": "dft", "energy_above_hull_meV_per_atom": 22, "magnetic_order": "antiferromagnetic"}, "notes_on_the_results": {"notes": ["In this calculation it is an insulator.", "All of one atom's couplings add up to: Cr +334 meV. In such a sum each counts as positive where it favours this order. The model fades them out between 7 and 14 Å, and each sum is of the faded ones, though the chief couplings are given whole. Pairs that the crystal's symmetry relates have different couplings in this order, which no Heisenberg model on a rigid lattice would give. One cause may be that the order strains the cell, so that the pairs' lengths differ from those listed by up to 0.06 Å. The couplings are therefore averaged for all but the magnons, and then add up to: Cr +214 meV. In the model, parallel spins lie 252 meV per spin above this order, with the structure held.", "Cooled in UppASD, the model ends in a spiral or canted state, 17 meV per spin below this order. That gain is 13.5% of the cooled state's energy. In that state the Cr–Cr pairs at 2.87 Å that are parallel in this order have a mean cosine of −0.43, and the Cr–Cr pairs at 2.87 Å that are opposed in this order have a mean cosine of −0.43.", "In a classical Monte Carlo (UppASD) the cooled state orders at 556 K, against 956 K in mean field. Since that state isn't the collinear order that was calculated, neither of its temperatures is given as a value. Couplings from small turns may not hold so far from the calculated order, so they suggest only that turning some spins would lower it.", "The response is on a k-mesh of 128 points, with a smearing of 0.05 eV.", "For Cr, Mn, Fe and Ni, r²SCAN's couplings are usually too strong (judging by Alaei et al., arXiv:2504.15764). Classical spins order too low, which partly hides that in the temperature.", "The remaining notes are on the crystal's structure and ground state.", "The crystal's relaxation began in space group Pnma with 8 atoms in the primitive cell, and ended within 0.03 Å of the higher symmetry of space group Cmcm.", "The crystal lies 22 meV per atom above another structure of this formula, a measured one (COD 9016422) in space group Fm-3m.", "In its magnetic order, a distortion shifts atoms by up to 0.06 Å, which is averaged out in the structure that is given.", "Without a U, the gap in r²SCAN of a compound with moments on an open d shell can be several times too narrow."]}, "run_times": {"this_property": ["r²SCAN single point (16 atoms, 96 k-points, spin-polarised, light settings): 7 s on 4 vCPUs (AMD EPYC).", "r²SCAN single point with exchange couplings (16 atoms, 128 k-points, spin-polarised): 7.4 min on 16 vCPUs (Intel Xeon).", "UppASD, classical Heisenberg Monte Carlo temperature scan with the model's ground state and spin waves (8 spins and 2,552 couplings per cell, supercells of some thousands of spins): 6.8 min on 2 vCPUs (AMD EPYC).", "Together these used 2.2 vCPU-hours."]}}